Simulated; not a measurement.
{"material": "amorphous Bi₅₈Pb₄₂ oxide", "nominal_atomic_percent": {"Bi": 25.33, "O": 56.33, "Pb": 18.34}, "how_its_cells_were_made": "The learned potential PET-MAD-S 1.6 cooled 6 melts of about 103 atoms (starting temperature 4000 to 4300 K) at 89 to 96 K/ps, with its pressure corrected to DFT's, to 45% of their starting temperature, and then to 300 K in a few ps. VASP, in r²SCAN+rVV10 without spin, then relaxed each glass's atoms and volume at 0 K. Springs kept the hot anions from pairing. So fast a quench leaves more disorder than a real glass has, and the composition may really crystallise or unmix.", "cell": "Number 1 of 6. One cell's values scatter about the glass's.", "atoms_in_the_cell": {"Bi": 26, "O": 58, "Pb": 19}, "structure": {"method": "A learned potential's quench, last relaxed in r²SCAN+rVV10 by our DFT code.", "cubic_cell_side_angstrom": 12.738, "positions_angstrom": {"Bi": [[5.51, 9.03, 10.58], [5.44, 0.34, 10.5], [3.86, 6.67, 8.65], [0.43, 9.69, 2.63], [11.53, 0.11, 8.38], [1.78, 0.47, 10.5], [6.68, 10.4, 2.79], [5.49, 4.52, 2.26], [8.3, 2.42, 9.38], [4.45, 3.28, 8.0], [7.53, 1.95, 0.14], [8.79, 9.33, 0.03], [5.72, 4.79, 11.5], [2.59, 10.19, 8.75], [10.89, 6.39, 5.24], [1.34, 8.04, 5.85], [9.89, 0.11, 3.2], [3.75, 5.37, 5.24], [8.16, 12.09, 6.31], [9.23, 5.18, 12.14], [7.63, 4.44, 5.58], [1.03, 5.13, 3.04], [11.58, 11.17, 11.89], [12.63, 6.41, 8.92], [2.14, 3.84, 10.79], [10.13, 8.88, 7.59]], "O": [[3.02, 10.86, 6.54], [4.04, 6.94, 10.83], [1.03, 11.66, 2.78], [7.89, 0.69, 10.43], [3.31, 7.31, 6.17], [5.14, 6.28, 3.9], [6.98, 8.29, 9.27], [8.05, 2.38, 5.68], [7.63, 9.02, 4.13], [6.27, 8.47, 1.78], [3.64, 11.97, 9.06], [3.86, 3.69, 3.29], [6.21, 11.09, 10.58], [3.54, 0.27, 11.58], [9.44, 11.12, 11.61], [11.59, 0.39, 10.48], [5.86, 0.59, 12.58], [8.35, 1.4, 2.52], [10.14, 7.54, 3.52], [0.71, 6.87, 4.19], [7.71, 4.29, 0.48], [0.4, 5.97, 6.97], [3.12, 2.83, 6.33], [6.85, 3.87, 3.72], [11.33, 12.7, 0.6], [1.93, 9.31, 4.09], [7.81, 5.89, 10.84], [1.05, 2.2, 11.63], [6.62, 2.91, 11.03], [6.09, 11.09, 6.39], [5.44, 4.96, 9.37], [9.69, 1.06, 8.24], [10.12, 0.11, 5.43], [10.86, 2.0, 3.62], [5.28, 4.75, 6.54], [4.37, 9.12, 8.76], [4.83, 9.46, 4.11], [9.14, 7.04, 0.84], [1.21, 12.14, 12.5], [11.76, 5.03, 2.64], [8.61, 10.29, 1.85], [7.95, 11.92, 4.21], [5.95, 2.5, 1.59], [2.74, 9.77, 11.04], [8.88, 10.06, 6.41], [1.57, 9.25, 0.99], [3.95, 3.43, 12.13], [10.86, 9.36, 0.42], [2.88, 4.68, 8.32], [2.7, 2.3, 9.48], [10.94, 10.92, 8.59], [0.22, 4.5, 9.57], [9.6, 3.18, 10.8], [11.43, 8.66, 5.97], [9.38, 6.95, 6.67], [1.76, 7.35, 9.23], [1.08, 3.77, 4.6], [9.52, 4.67, 4.58]], "Pb": [[2.98, 10.87, 0.25], [3.97, 1.64, 0.71], [2.6, 2.14, 4.31], [4.46, 12.47, 7.02], [11.37, 2.06, 11.91], [11.26, 7.23, 1.53], [0.56, 0.64, 1.52], [9.91, 3.69, 2.58], [9.84, 9.72, 4.23], [6.61, 1.52, 3.8], [4.23, 7.94, 2.62], [7.47, 6.28, 8.68], [2.08, 7.71, 11.58], [8.41, 11.39, 9.69], [10.39, 2.28, 5.85], [1.02, 3.66, 7.2], [3.23, 11.07, 4.33], [7.78, 7.04, 2.84], [6.04, 8.91, 6.03]]}}, "density": {"method": "The volume that VASP's r²SCAN+rVV10 gave after the learned potential's quench.", "known_error": "It was 4% from the measured density (root mean square) in 45 oxide glasses and dense films.", "g_per_cm3": 8.27}, "thermal_conductivity": {"method": "Calculated by the harmonic theory of Allen and Feldman, in r²SCAN+rVV10 without spin, by our plane-wave PAW DFT code. That relaxed the cell's atoms again at its volume, to 0.003 eV/Å, and found its force constants by perturbation theory, at 500 eV and Γ. They were interpolated to 4×4×4 wavevectors, with the long-ranged forces of the Born charges. A mode's diffusivity sums its couplings to the others by the heat flux, and we gave that sum's delta function a Gaussian's standard deviation of 0.59 meV, which is four spacings of the lower half of the modes. The modes have Bose–Einstein statistics, and the structure is frozen at every temperature. Anharmonicity, the long free paths of sound waves, any electrons' heat and a film's interfaces are left out.", "known_error": "It usually reads low, and it failed its check on films. For about 55 bulk oxide glasses at room temperature, it gave a median 0.8 of the measured value, and 0.65 to 1.1 for eight in ten. About a quarter of those were measured as diffusivities, which we multiplied by our own heat capacities. For 19 oxide and nitride films the median was 0.8 too, but that range was 0.5 to 1.6, and it predicted the changes between one laboratory's films no better than assuming none. In–Zn and In–Ga–Zn oxides read 0.45 to 0.75, and no oxide of Hf or Zr could be checked. Other temperatures are nearly unchecked, and the cold values can be much lower still, as Si₃N₄'s was at 100 K.", "cautions": ["Some of these results are doubtful; see the notes after them."], "at_300_k_w_per_m_k": 0.334, "along_x_y_and_z_at_300_k_w_per_m_k": [0.301, 0.375, 0.325], "by_temperature_w_per_m_k": {"100 K": 0.195, "150 K": 0.249, "200 K": 0.288, "250 K": 0.315, "300 K": 0.334, "400 K": 0.356, "500 K": 0.367, "600 K": 0.374}, "notes_on_the_results": {"cautions": ["In this cell, some interpolated modes away from Γ are imaginary, and are left out."]}}, "dielectric_response": {"method": "Perturbation theory in r²SCAN+rVV10 by our DFT code, on a shifted 2×2×2 mesh, with the ions' part from the harmonic modes at Γ. One soft mode can dominate that part in a cell.", "known_error": "These weren't themselves checked against measurements. In 356 oxide cells both constants were a median 2% above those of a method in VASP, whose static constant erred by about 25% against measured oxides. That one was 1.6 to 1.8 times too high for five of nine films with much La or Zr, and only 0.4 to 0.6 of the four highest measured constants, those of Nb₂O₅, SrTa₂O₆, LaLuO₃ and a bismuth borate.", "electronic_dielectric_constant": 5.2, "static_dielectric_constant": 22.8, "mean_born_charges_e": {"Bi": 3.65, "O": -2.55, "Pb": 2.78}}, "run_times": ["r²SCAN+rVV10 relaxation, perturbation theory with a field and Allen–Feldman sums in our DFT code (103 atoms): 2,448 s on 16 vCPUs (AMD EPYC)."]}